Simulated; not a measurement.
{"formula": "Gd0.25La1.75CuO4", "space_group": "I4/mmm", "property": "random alloy", "of": {"alloy": "(Gd1-xLax)2CuO4", "x": 0.875}, "method": {"name": "r²SCAN on a special quasirandom cell of 56 atoms, at 0 K and without the entropy of mixing; the gap is HSE06's without spin–orbit coupling, from that cell's highest filled level to its lowest empty one", "program": "The DFT code, and icet 4.0 for the arrangement", "known_error": "In our tests on nine magnetic oxides of copper, HSE06's gap was always wider than the measured one, by 1.4 eV on average."}, "notes": ["The gap is that of one small arrangement, whose outermost levels may lie on a few atoms, so it can differ in a larger cell.", "In our tests two codes' mixing energies differed by up to 1.3 meV per atom, which here would be 0.04 eV in the interaction parameter.", "Without a U, r²SCAN's gap in a compound with moments on an open d shell can be several times too narrow, or missing.", "HSE06 can hold up the moments of an open d shell, and open a false gap in a compound that is really a metal, or make a real gap far too wide.", "r²SCAN can choose the wrong magnetic order for an end member, or give one to a crystal that really has none.", "The cell holds only 2 Gd atoms, so it is a rough stand-in for a random alloy.", "The distances are means over each shared site's 4 nearest atoms.", "Our list of phases has no other structure of this formula, so none was compared."], "values": {"band_gap_eV": 2.26, "mixing_energy_meV_per_atom": 3.3, "interaction_parameter_eV_per_shared_site": 0.104, "formation_energy_eV_per_atom": -2.871, "net_spin_moment_μB_per_atom": 0.0, "mean_sizes_of_spin_moments_in_atomic_spheres_μB": {"Gd": 6.85, "Cu": 0.48}, "density_g_per_cm3": 6.87, "volume_Å3_per_atom": 14.16, "volume_above_vegards_law_percent": 0.0, "mean_nearest_neighbour_distances_Å": {"Gd–O": 2.28, "La–O": 2.37}}, "structure": {"cell": {"a": 3.979, "c": 12.525}, "sites": [[{"Gd": 0.125, "La": 0.875}, "4e", 0, 0, 0.3514], ["Cu", "2a", 0, 0, 0], ["O", "4c", 0, 0.5, 0], ["O", "4d", 0, 0.5, 0.25]], "relaxed_in": "r²SCAN", "starting_structure": "one between the relaxed Gd2CuO4 and La2CuO4, both begun in the structure of Gd2CuO4, which is a calculated one from the Materials Project"}, "ground_state": {"method": "r²SCAN", "program": "dft", "energy_above_hull_meV_per_atom": 3}, "notes_on_the_results": {"notes": ["By a learned potential, Gd2CuO4 would distort in this structure and gain 7 meV per atom. Its energy and volume leave that out, while the alloy's cell was free to distort, so the mixing energy may be too low, and the departure from Vegard's law may be the distortion's.", "The cell's spins were started in the antiferromagnetic order that was found for Gd2CuO4. No other start was tried, so a lower state may exist, and a real alloy's spins may be disordered. The mixing energy is taken from each end member's own lowest state, which for La2CuO4 is antiferromagnetic.", "The structure is the supercell's average, in Gd2CuO4's symmetry, and the atoms lie up to 0.10 Å from its sites. A learned potential took the relaxation's first steps, and DFT finished it.", "The formation energy is relative to ferromagnetic hcp Gd, double hcp La, fcc Cu and O₂ molecules."]}, "run_times": {"this_property": ["r²SCAN single point, 18 runs: from 5 s (7 atoms, 288 k-points, light settings) to 19 s (7 atoms, 972 k-points, spin-polarised) on 4 vCPUs (AMD EPYC), summing to 3.5 min.", "r²SCAN single point, 6 runs (spin-polarised): from 6 s (14 atoms, 144 k-points, light settings) to 4.9 min (56 atoms, 72 k-points) on 16 vCPUs (AMD EPYC), summing to 5.8 min.", "r²SCAN relaxation, 5 runs (spin-polarised): from 9 s (7 atoms, 400 k-points, 6 steps) to 3.9 min (56 atoms, 36 k-points, 4 steps) on 16 vCPUs (AMD EPYC), summing to 4.8 min.", "r²SCAN relaxation, 2 runs (7 atoms, 400 k-points): 12 s (4 steps) and 16 s (6 steps) on 4 vCPUs (AMD EPYC).", "r²SCAN single point with band energies, 7 runs (spin-polarised): from 12 s (14 atoms, 200 k-points, bands at 51 k-points) to 9.0 min (56 atoms, 72 k-points, bands at 126 k-points) on 16 vCPUs (AMD EPYC), summing to 16 min.", "The learned potential PET-MAD, first guess at the structure, which DFT may not use (7 atoms): 11 s on 4 vCPUs (Intel Xeon).", "The learned potential PET-OMat, relaxations of the shaken end members, with the choice of their supercell (56 atoms): 35 s on 4 vCPUs (Intel Xeon).", "icet and the learned potential PET-OMat, search for a special quasirandom structure, and its relaxation to start DFT from (56 atoms): 20 s on 4 vCPUs (Intel Xeon).", "HSE06 single point (56 atoms, 8 k-points, spin-polarised): 99 s on 32 vCPUs (AMD EPYC).", "Together these used 8.4 vCPU-hours.", "Its runs, timed or not, include those on its pure end members."]}}